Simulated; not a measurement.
{"formula": "Ni9Sn2Sb", "space_group": "P4/mmm", "property": "Bader charges", "method": {"name": "r²SCAN, with Bader's analysis of the density", "program": "our DFT code", "known_error": "In our tests on over 100 crystals, our DFT code's and VASP's mean charges of an element differed by 0.01 e in the median, and by about 0.3 e at most, in perchlorates, where our DFT code's match a calculation with all the electrons."}, "notes": ["Sites are numbered by element in the order of the structure's list, and are given only where an element's atoms differ by 0.05 e or more.", "A Bader charge is not an oxidation state: in a salt it's usually smaller, and in an alloy it also counts how the atoms share the space.", "Our own script averages the atoms' charges, and gives any maximum of the density on a bond between two like atoms of a non-metal or metalloid to those atoms.", "Electrons between the atoms, as in an electride, count as an atom's unless the density has a maximum there.", "The values leave out spin–orbit coupling."], "structure": {"cell": {"a": 3.688, "c": 11.066}, "sites": [["Ni", "1a", 0, 0, 0], ["Ni", "2e", 0, 0.5, 0.5], ["Ni", "2g", 0, 0, 0.3319], ["Ni", "4i", 0, 0.5, 0.1653], ["Sn", "2h", 0.5, 0.5, 0.3342], ["Sb", "1c", 0.5, 0.5, 0]], "relaxed_in": "r²SCAN", "starting_structure": "a calculated one from the Alexandria database"}, "values": {"mean_charges_e": {"Ni": -0.17, "Sn": 0.57, "Sb": 0.35}, "charges_of_unlike_sites_e": {"Ni1": -0.12, "Ni2": -0.19, "Ni3": -0.19, "Ni4": -0.15}, "mean_basin_volumes_Å3": {"Ni": 11.6, "Sn": 14.8, "Sb": 16.0}}, "ground_state": {"method": "r²SCAN", "program": "our DFT code", "energy_above_hull_meV_per_atom": 7, "magnetic_order": "none"}, "run_times": {"this_property": ["Our DFT code, r²SCAN single point with Bader charges (12 atoms, 588 k-points): 52 s on 4 vCPUs (AMD EPYC)."]}}